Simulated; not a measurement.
{"title": "Diffusion of La through Ta₂C, by Ta vacancies", "series": ["Guests in Ta₂C, on the Ta site", "La in conducting carbides, on a metal's site"], "method": "Plane-wave PAW DFT in our DFT code, in a neutral periodic cell of the ideal crystal, of fixed size, at 0 K, with no zero-point energy or spin–orbit coupling. The learned potentials PET-MAD-S 1.6 and PET-OMat-S 1.0 proposed starting structures, and give none of the values. r²SCAN relaxed them with quicker settings: a 2×2×2 k-mesh, a smearing of 0.2 eV, coarser grids, larger cores for a host's late metals, and plane waves that fade out around 390 eV. r²SCAN's energies are single points at those structures, on a 6×6×6 mesh (interpolated from a coarser one) with that cutoff at 390 eV and a search for lower electronic and magnetic states, and are extrapolated from a smearing of 0.1 eV to none. PBEsol, RPBE and optB86b-vdW gave single points on the coarse mesh, with spin only where r²SCAN has moments and with those structures stretched to each one's own lattice, and take r²SCAN's correction for the mesh. Tantalum has 13 valence electrons.", "search": "As the barrier was high, each potential led a search of its own. In the one that is kept, the potential found 43 forms and tried 264 paths between them. Over both, r²SCAN made 60 relaxations, screened the saddles that could matter by single points, and made 46 climbing-image elastic bands, from bent starts. No saddle's vibrations were calculated. The search allows one vacancy, within 5.5 Å of the guest, and at most one host atom on a wrong site, so it leaves out clusters of vacancies. This is diffusion through the perfect lattice, while in a real film grain boundaries are often much faster.", "definitions": "The migration barrier is the highest saddle of the lowest path found on which the guest can travel without end, over the defect's lowest form. The pair has to travel as a whole, so the vacancy must also get round the guest, or leave it and come back. A binding energy is positive where the two attract. The activation energies are the highest saddle over the lone guest on its site, with and without the cost of making the vacancy, and hold at low temperature while few guests are paired. But where a vacancy costs less than the binding energy, most guests on these sites are paired in equilibrium, so the one with equilibrium vacancies counts from the pair, and equals the migration barrier. Clusters aren't allowed for. A guest that prefers another sort of site has to pay that difference too. A removed host atom goes to a reservoir at either of two limits. Each is where the host meets that pure element (body-centred cubic Ta; diamond) or, if that comes first, where the other element's vacancies cost nothing. Each method has its own limits, which are named as in r²SCAN. These are outer bounds, which ignore antisites, the host's other compounds and any that the guest would form. A relaxation volume is by how much the defect would swell the crystal at a fixed shape (which the bulk modulus also assumes), and directions are on the conventional cell's three axes.", "known_errors": "Against measurements, the main method's activation energies with equilibrium vacancies, taken at a pure element's chemical potential or midway between the two and not at these records' narrower limits, were 51% off on average (2.25 eV, and at worst 101% too high, for Mo in MoSi₂) for 10 cases in TiC, ZrC, NbC, NiAl, MoSi₂, TiSi₂, CoSi₂ and TiN, and 9 were too high. That misses our mark for the values. The other functionals erred alike. The cell's size and the search's limits explain a part. The rest, which wasn't tested, is probably that real samples are off stoichiometry, and diffuse by clusters of defects or along boundaries. So diffusion in a real film may be many decades faster. The barrier wasn't checked apart from the other terms. In tests, a final mesh 1.6 times as dense moved 9 barriers by 0.01 eV on average (0.4% of their size, and 0.03 eV at most), and 21 vacancies' formation energies by 0.03 eV on average (1.4% of their size, and 0.13 eV at most). Cells of twice the size moved 14 barriers by 0.09 eV on average (3.0% of their size, and 0.39 eV at most), and 12 vacancies' formation energies by 0.07 eV on average (2.3% of their size, and 0.29 eV at most). VASP in our DFT code's place moved 7 barriers by 0.01 eV on average (0.3% of their size, and 0.02 eV at most), and 4 vacancies' formation energies by 0.01 eV on average (0.3% of their size, and 0.02 eV at most). The search can miss a lower path or form. Of 53 routes that a test searched again, twice as hard and with other potentials, 4 ended with a saddle or a resting form over 0.1 eV lower, and 2 with one that much higher, by up to 23% of the barrier. Binding energies are less sure in proportion. The denser mesh moved 7 of them by 0.03 eV on average (9% of their size, and 0.06 eV at most), and the larger cells moved 10 by 0.04 eV (10%, and 0.14 eV at most).", "doubts": ["Some of these results are doubtful; see the notes after them."], "host": {"name": "Ta₂C", "structure": "anti-CdI₂ type", "space_group": "P-3m1 (164)", "r²SCAN lattice constants, Å": [3.11, 3.11, 4.942], "r²SCAN bulk modulus, GPa": 270, "supercell": "108 sites, at least 11.85 Å from their images", "formation energy, eV per atom": {"r²SCAN": -0.73, "PBEsol": -0.67, "RPBE": -0.66, "optB86b-vdW": -0.66}, "r²SCAN mean Bader charges, e": {"Ta": 1.0, "C": -2.01}, "r²SCAN chemical potentials, in eV from the pure elements'": {"Ta-rich": {"Ta": 0.0, "C": -2.19}, "C-rich": {"Ta": -1.1, "C": 0.0}}}, "values": {"migration barrier, eV": {"r²SCAN": 5.04, "PBEsol": 4.84, "RPBE": 4.76, "optB86b-vdW": 4.75}, "vacancy's formation energy, eV": {"against pure Ta": {"r²SCAN": 5.46, "PBEsol": 5.68, "RPBE": 5.16, "optB86b-vdW": 5.49}, "Ta-rich": {"r²SCAN": 5.46, "PBEsol": 5.68, "RPBE": 5.16, "optB86b-vdW": 5.49}, "C-rich": {"r²SCAN": 4.36, "PBEsol": 4.68, "RPBE": 4.17, "optB86b-vdW": 4.5}}, "activation energy with equilibrium vacancies, eV": {"Ta-rich": {"r²SCAN": 7.52, "PBEsol": 7.83, "RPBE": 7.24, "optB86b-vdW": 7.5}, "C-rich": {"r²SCAN": 6.42, "PBEsol": 6.83, "RPBE": 6.24, "optB86b-vdW": 6.51}}, "binding energy of the lowest pair, eV": {"r²SCAN": 2.98, "PBEsol": 2.7, "RPBE": 2.68, "optB86b-vdW": 2.74}, "activation energy at a fixed concentration of vacancies, eV": {"r²SCAN": 2.06, "PBEsol": 2.14, "RPBE": 2.08, "optB86b-vdW": 2.01}, "r²SCAN binding energy of a pair 5.39 Å apart, partly with the quicker settings, eV": 0.22, "the path's highest hop that moves the guest": {"in which": "the guest moves 2.49 Å", "its top over the lowest pair, eV": {"r²SCAN": 2.69, "PBEsol": 2.59, "RPBE": 2.57, "optB86b-vdW": 2.66}}, "directions": "That barrier is for travel within the (0 0 1) plane or any equivalent. A vacancy that goes further than 5.5 Å from the guest wasn't tried, and might open more directions at that barrier.", "migration barrier in all three dimensions (an upper bound), eV": {"r²SCAN": 6.49, "PBEsol": 6.11, "RPBE": 5.86, "optB86b-vdW": 6.07}, "agreement": "r²SCAN, PBEsol, RPBE and optB86b-vdW put the migration barrier from 4.75 to 5.04 eV, a spread of 6% of r²SCAN's value."}, "rates": {"about": "Each is log₁₀ of a rate in s⁻¹, as ν exp(−E/kT) with that functional's energy. ν is 3.5 THz, the frequency in a sine-shaped well of the limiting hop's r²SCAN height, length and mass. That leaves out the entropy and the number of equivalent hops, which can add two or more decades, and an error of 0.1 eV is 0.75 decades at 400 °C.", "one pair's passages over the highest saddle": {"100 °C": {"r²SCAN": -55.5, "PBEsol": -52.8, "RPBE": -51.7, "optB86b-vdW": -51.6}, "400 °C": {"r²SCAN": -25.2, "PBEsol": -23.7, "RPBE": -23.1, "optB86b-vdW": -23.0}, "800 °C": {"r²SCAN": -11.1, "PBEsol": -10.2, "RPBE": -9.8, "optB86b-vdW": -9.8}}}, "the lowest form, in r²SCAN": {"form": "The guest lies off the sites, 1.51 Å from the nearest. Empty sites: Ta (1.5 Å from the guest), Ta (1.5 Å from the guest).", "guest's nearest atoms' distances, Å": {"Ta": [2.85, 2.85, 2.85, 2.85, 3.44, 3.44, 3.44, 3.44], "C": [2.9, 2.9, 2.9, 2.9, 3.67, 3.67, 3.7, 3.7]}, "guest's moment, μB": 0.0, "relaxation volume, Å³": 4.9, "atoms around the guest (x y z from it, Å)": "Ta 2.49 -0.48 1.30; Ta 0.83 2.40 1.30; Ta -0.83 -2.40 -1.30; Ta -2.49 0.48 -1.30; C 0.85 -1.33 2.43; C -0.73 1.40 2.43; C 0.73 -1.40 -2.43; C -0.85 1.33 -2.43; Ta 0.80 -3.11 1.22; Ta -2.30 2.25 1.22; Ta 2.30 -2.25 -1.22; Ta -0.80 3.11 -1.22"}, "the highest saddle, in r²SCAN": {"on a hop in which": "an atom of Ta moves 3.29 Å", "that atom's nearest atoms' distances, Å": {"C": [2.32, 2.87, 2.94], "Ta": [2.48, 2.75, 2.9, 2.94], "La": [2.85]}, "guest's nearest atoms' distances, Å": {"C": [2.47, 2.5, 2.56], "Ta": [2.85, 2.88, 2.9, 3.17, 3.17, 3.18]}, "guest's moment, μB": 0.0, "relaxation volume, Å³": 7.6, "atoms around the guest (x y z from it, Å)": "C 1.60 -0.83 1.69; C -1.63 -0.76 1.73; C -0.03 1.93 1.67; Ta -0.61 -2.57 -1.08; Ta 1.63 1.07 -2.11; Ta -1.71 1.02 -2.10; Ta 1.67 -2.65 0.46; Ta 3.14 0.10 0.43; Ta -3.15 0.04 0.44; Ta -1.61 2.78 0.41; Ta 1.54 2.83 0.42; Ta -0.06 -1.69 2.85; Ta 1.52 0.98 2.89; Ta -1.57 1.01 2.91"}, "path": {"about": "Energies here are r²SCAN's with the quicker settings, over form A, which is the lowest with the final ones. These hops can be repeated without end, and each round advances the guest by 1.56 Å along [1 0 0] on average.", "forms": {"A": {"energy, eV": 0.0, "form": "The guest lies off the sites, 1.51 Å from the nearest. Empty sites: Ta (1.5 Å from the guest), Ta (1.5 Å from the guest)."}, "B": {"energy, eV": 0.0, "form": "The guest lies off the sites, 0.96 Å from the nearest. Empty sites: Ta (1.0 Å from the guest), Ta (2.1 Å from the guest)."}, "C": {"energy, eV": 2.13, "form": "The guest is on a site of Ta, 0.41 Å from its centre. Empty site: Ta (2.8 Å from the guest)."}}, "hops": [{"from": "A", "to": "B", "in which": "the guest moves 0.55 Å", "top, eV": 0.0}, {"from": "B", "to": "C", "in which": "an atom of Ta moves 3.29 Å", "top, eV": 5.06}, {"from": "C", "to": "C", "in which": "the guest moves 2.49 Å", "top, eV": 2.64}, {"from": "C", "to": "B", "in which": "an atom of Ta moves 3.29 Å", "top, eV": 5.06}, {"from": "B", "to": "A", "in which": "the guest moves 0.55 Å", "top, eV": 0.0}]}, "notes_on_the_results": {"doubts": ["In r²SCAN the guest and a vacancy on the Ta sites still attract by 0.22 eV when 5.39 Å apart. If that comes from the cell's size, that site's solution, binding and activation energies are off by up to as much."]}, "run_times": ["r²SCAN relaxation of the perfect supercell, in our DFT code (108 atoms): 64 s on 16 vCPUs (AMD EPYC).", "r²SCAN single points at the full cutoff, on the fine mesh with a search for lower electronic states, and on the coarse mesh, in our DFT code, 2 runs (107 to 108 atoms): 641 to 657 s each on 16 vCPUs (AMD EPYC).", "single points in PBEsol, RPBE, optB86b-vdW, in our DFT code, 2 runs (107 to 108 atoms): 102 to 114 s each on 8 vCPUs (AMD EPYC).", "relaxations of a reference crystal or molecule in each functional, in our DFT code, 8 runs (1 to 8 atoms): 4 to 23 s each on 8 vCPUs (AMD EPYC).", "a search for forms and paths with the learned potential PET-OMat-S 1.0, which only proposes structures (107 atoms): 715 s on 8 vCPUs (AMD EPYC).", "a stretch of the search for the lowest path, which is many r²SCAN relaxations and elastic bands, in our DFT code, 2 runs (107 atoms): 413 to 915 s each on one H100.", "a search for forms and paths with the learned potential PET-MAD-S 1.6, which only proposes structures (107 atoms): 3,627 s on 8 vCPUs (AMD EPYC).", "r²SCAN single points at the full cutoff, on the fine mesh with a search for lower electronic states, and on the coarse mesh, in our DFT code, 6 runs (107 to 108 atoms): 30 to 33 s each on one H100.", "single points in PBEsol, RPBE, optB86b-vdW, in our DFT code, 2 runs (107 to 108 atoms): 10 to 27 s each on one H100.", "a search for single sites' forms with the learned potential PET-OMat-S 1.0, which only proposes structures, 2 runs (107 to 108 atoms): 43 to 214 s each on 4 vCPUs (AMD EPYC, Intel Xeon).", "r²SCAN relaxations of one site, in our DFT code, 2 runs (107 to 108 atoms): 124 to 220 s each on 8 vCPUs (AMD EPYC, AMD EPYC 9755)."]}